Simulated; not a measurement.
{"formula": "RbYSi2O6", "space_group": "C2/c", "property": "refractive index and optical absorption", "method": {"name": "r²SCAN by independent particles, moved to HSE06's gap, without excitons, local fields, phonons or spin–orbit coupling", "program": "dft", "known_error": "In our tests on 54 crystals with direct gaps over 1.2 eV, it missed the refractive index measured below the gap by 3% on average, while Abbe numbers were about a quarter too high, and absorption near the edge was often only half the measured."}, "notes": ["The onsets share the error of HSE06's gap. In our tests on 19 crystals other than halides to which it gave over 6 eV, HSE06 missed the measured gap, mostly an edge of absorption, by 0.65 eV on average, and was usually too narrow.", "The remaining notes are on the crystal's structure and ground state.", "The gap in r²SCAN is typically 20 to 30% too narrow, by our tests."], "structure": {"cell": {"a": 10.26, "b": 9.922, "c": 5.44, "beta": 101.5}, "sites": [["Rb", "4e", 0, 0.1808, 0.25], ["Y", "4e", 0, 0.616, 0.25], ["Si", "8f", 0.2202, 0.0812, 0.7966], ["O", "8f", 0.1186, 0.4322, 0.1388], ["O", "8f", 0.1523, 0.2265, 0.7473], ["O", "8f", 0.168, 0.0084, 0.0354]], "relaxed_in": "r²SCAN", "starting_structure": "a calculated one from the Alexandria database"}, "values": {"refractive_index_at_long_wavelengths": 1.67, "electronic_permittivity": 2.8, "refractive_index_at_589_nm": 1.69, "refractive_index_at_589_nm_by_polarisation": {"at 26° from c": 1.66, "along b": 1.7, "at 37° from a": 1.7}, "birefringence_at_long_wavelengths": 0.039, "birefringence_at_589_nm": 0.041, "abbe_number": 67, "onset_of_direct_absorption_at_1_per_μm_eV": 7.15, "onset_above_band_gap_eV": 0.33, "onset_of_direct_absorption_at_10_per_μm_eV": 7.82, "direct_absorption_at_589_nm_per_μm": 0, "efficiency_of_an_ideal_solar_cell_0.5_μm_thick_by_direct_absorption_percent": 0.0}, "ground_state": {"method": "r²SCAN", "program": "dft", "energy_above_hull_meV_per_atom": 22, "magnetic_order": "none"}, "notes_on_the_results": {"notes": ["Every transition is moved up by 1.07 eV, which makes the least direct gap 6.82 eV, as in HSE06. That is also its band gap.", "The transition across r²SCAN's least direct gap, at Γ, is weak: its Kane energy 2|p|²/m is 0.32 eV, as a mean over polarisations. The first transition at that point whose mean Kane energy is 1 eV or more lies 1.31 eV higher.", "Direct absorption that is under 1 per μm, but can still matter in a thick piece, begins at the least direct gap of 6.82 eV.", "Some polarisation reaches 1 per μm at 6.92 eV, and at 7.27 eV all of them do, a spread of 0.35 eV. The first polarisation lies at 25° from c and the last along b, 90° apart.", "Up to 14 eV, the mean ε₂, smoothed by 0.1 eV, has peaks of 2.6 at 8.6 eV, 3.4 at 10.9 eV and 3.1 at 12.0 eV."]}, "run_times": {"this_property": ["HSE06 single point with band energies (20 atoms, 24 k-points, bands at 3 k-points): 26 s on 16 vCPUs (Intel Xeon).", "r²SCAN single point with independent-particle optics (20 atoms, 75 k-points, 137 bands, k·p interpolation between the k-points): 1.9 min on 4 vCPUs (Intel Xeon).", "r²SCAN single point with independent-particle optics (20 atoms, 75 k-points, 1 k-point for the optics, 51 empty bands): 29 s on 4 vCPUs (Intel Xeon).", "Together these used 17 vCPU-minutes."]}}